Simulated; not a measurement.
{"formula": "CoO", "space_group": "R-3m", "property": "the optical frequencies, with the atoms that move in each", "method": {"name": "lattice dynamics at Γ, starting from the crystal as relaxed in revPBE", "program": "our DFT code", "run_in": "revPBE", "as_run": ["Our DFT code calculated the vibrations at Γ by perturbation theory in revPBE, for the relaxed crystal, in its magnetic order."], "in_general": "The harmonic frequencies at the zone centre of the primitive cell are calculated in the ground state's own method and magnetic order, for a metal or an insulator. They leave out the longitudinal shift, anharmonicity and the rest of the zone, so they can't show that a crystal is stable. Against 15 or more crystals' measurements, r²SCAN's and HSE06's highest frequency was typically 2 or 3% off, more if soft. Our DFT code gives the force constants, or VASP the forces on displaced atoms, from which our own scripts take them. The scripts impose the crystal's symmetry and the acoustic sum rule, and find the modes.", "caveats": ["The ground state's runs didn't search the filling of the open d or f shell, so a state of lower energy, perhaps with a gap, may have been missed."]}, "notes": ["Our DFT code calculated the vibrations at Γ by perturbation theory in revPBE, for the relaxed crystal, in its magnetic order."], "values": {"lowest_optical_vibration_at_Γ_in_cm⁻¹": 320, "highest_vibration_at_Γ_without_the_longitudinal_shift_in_cm⁻¹": 340}, "structure": {"cell": {"a": 2.858, "c": 8.031}, "sites": [["Co", "3a", 0, 0, 0], ["O", "3b", 0, 0, 0.5]], "relaxed_in": "revPBE", "starting_structure": "a measured one from the Crystallography Open Database"}, "notes_on_the_results": {"notes": ["Optical vibrations at Γ in cm⁻¹, each with the element that has the largest share of its kinetic energy: 320 (×2, 79% O), 340 (79% O).", "Each element's frequency in cm⁻¹, if one of its atoms moved in every primitive cell, all in step, with the other atoms held, as a root mean square over sites and directions: Co 151 and O 290. That leaves out the forces between an atom and its own copies, the nearest 2.9 Å away, so an atom that moved alone could be far faster. The root mean square of all the frequencies at Γ, with the three acoustic ones as zero, is 231 cm⁻¹."]}, "run_times": {"this_calculation": ["Our DFT code, revPBE DFPT Γ-point phonons with their ground state (4 atoms, 5,776 k-points, spin-polarised): 46 min on 16 vCPUs (Intel Xeon)."]}}